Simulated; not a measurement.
{"series": "Ga on the Al site of amorphous Al₂SiO₅ in a stack of Al₂SiO₅ on GaN(0001), by its depth at interface 1, the Ga face, (0001), of GaN under Al₂SiO₅", "what_changes": "its depth, and with it the local bonds and strain, and the potential of any built-in field, which in a glass is an accident of this small cell", "about": "These values are gathered from the members' own records, and the series may have further members that aren't given here. A pair of members is compared in the methods that have both. The methods disagree on it if two put it in opposite orders, each by more than any stated margin, and it's otherwise too close to tell if one is within that margin. Signs are counted likewise. A percentage is null where the mean size is within the margin. Agreement between methods doesn't show that they're right.", "quantities": [{"quantity": "the level +1/0, in eV over the valence edge of GaN", "methods_and_checks": ["Plane-wave PAW DFT, with waves that fade out about a cutoff of 510 eV and end at 561, the one k-point (¼, ¼, ¼) and 0.01 eV of Gaussian smearing. The meta-GGA r²SCAN and the screened hybrid HSE06 each relaxed all the atoms, at a fixed lattice. Each cell is a periodic stack of 200 to 350 atoms or so, and a charge's images are corrected for in a model of layered dielectrics. Each charge has the lowest form that a search found near that site with the charge kept at the defect. Where a level lies outside the stack's gap, one of its charges is only metastable, and may lie several eV over a form that gives its carrier to the bands. A layer's band edges are calculated apart, in the same functional on a k-mesh, and lined up by the potential at its inner atoms. They are the bulk material's, and lack a thin layer's confinement, though a monolayer's are those of the lone sheet. A crystal's have r²SCAN's shift from spin–orbit coupling, which nothing else has, and a glass's lie in the tails of its bands. Against 10 measured levels of dangling bonds at Si and SiC under SiO₂, HSE06 was 0.58 eV off on average (28% of the gap). That failed our check, as it did no better between like cases than predicting no change. On Si its +1/0 levels were on average 0.31 eV too low (28%), and its 0/−1 levels 0.13 eV too high (12%). On SiC those of a C adatom over a second-layer C, which may not be the measured centre, were 2.01 eV too high (62%). On the hollow site, which was tried afterwards, its +1/0 level was 0.43 eV too low (13%), and its 0/−1 level 0.92 eV too high (28%). Against 46 measured levels of main-group defects in bulk crystals, placed in the middle of such stacks' channels, HSE06 gave a value for 43, and was 0.13 eV off on average (7% of the gap). That missed our marks, but beat predicting no change between like cases. Against 24 measured levels of transition metals placed likewise, HSE06 was 0.18 eV off on average (13% of the gap). That passed our check. Against 9 measured levels in insulators, which are less surely assigned, HSE06 gave a value for 7, and was 0.54 eV off on average (8% of the insulator's calculated gap), mostly too low. That missed our marks, but beat predicting no change between like cases. Against 36 measured valence offsets at insulators, HSE06 was 0.73 eV off on average (36% of their size), mostly too low. That missed our marks, but beat predicting no change between like cases. HSE06's isotropic hyperfine couplings were a median of 22% from 9 measured ones. That missed our marks, but beat predicting no change between like cases."], "members": [{"member": "1.6 Å into the amorphous Al₂SiO₅ from interface 1, the Ga face, (0001), of GaN under Al₂SiO₅ (at Al192, which was bonded to four O)", "HSE06": -0.5, "HISS": -0.2, "TASK": -1.09, "r²SCAN": -0.96}, {"member": "2.4 Å into the amorphous Al₂SiO₅ from interface 1, the Ga face, (0001), of GaN under Al₂SiO₅ (at Al265, which was bonded to four O)", "HSE06": 0.3, "HISS": 0.67, "TASK": -0.39, "r²SCAN": -0.17}], "agreement": {"margin": 0.05, "HISS against HSE06": {"on_each_member's_sign": {"agree": 2, "disagree": 0}, "on_each_pair's_order": {"agree": 1, "disagree": 0}, "mean_difference": 0.335, "mean_absolute_difference_as_percent_of_the_mean_size": 83.8, "mean_absolute_difference_in_changes_between_members_as_percent_of_their_mean_size": 8.8}, "TASK against HSE06": {"on_each_member's_sign": {"agree": 1, "disagree": 1}, "on_each_pair's_order": {"agree": 1, "disagree": 0}, "mean_difference": -0.64, "mean_absolute_difference_as_percent_of_the_mean_size": 160.0, "mean_absolute_difference_in_changes_between_members_as_percent_of_their_mean_size": 12.5}, "r²SCAN against HSE06": {"on_each_member's_sign": {"agree": 1, "disagree": 1}, "on_each_pair's_order": {"agree": 1, "disagree": 0}, "mean_difference": -0.465, "mean_absolute_difference_as_percent_of_the_mean_size": 116.2, "mean_absolute_difference_in_changes_between_members_as_percent_of_their_mean_size": 1.3}}}, {"quantity": "the formation energy of charge +1, in eV, with atoms exchanged with their elements and the Fermi level at the valence edge of GaN", "methods_and_checks": ["Plane-wave PAW DFT, with waves that fade out about a cutoff of 510 eV and end at 561, the one k-point (¼, ¼, ¼) and 0.01 eV of Gaussian smearing. The meta-GGA r²SCAN and the screened hybrid HSE06 each relaxed all the atoms, at a fixed lattice. Each cell is a periodic stack of 200 to 350 atoms or so, and a charge's images are corrected for in a model of layered dielectrics. Each charge has the lowest form that a search found near that site with the charge kept at the defect. Where a level lies outside the stack's gap, one of its charges is only metastable, and may lie several eV over a form that gives its carrier to the bands. A layer's band edges are calculated apart, in the same functional on a k-mesh, and lined up by the potential at its inner atoms. They are the bulk material's, and lack a thin layer's confinement, though a monolayer's are those of the lone sheet. A crystal's have r²SCAN's shift from spin–orbit coupling, which nothing else has, and a glass's lie in the tails of its bands. Against 10 measured levels of dangling bonds at Si and SiC under SiO₂, HSE06 was 0.58 eV off on average (28% of the gap). That failed our check, as it did no better between like cases than predicting no change. On Si its +1/0 levels were on average 0.31 eV too low (28%), and its 0/−1 levels 0.13 eV too high (12%). On SiC those of a C adatom over a second-layer C, which may not be the measured centre, were 2.01 eV too high (62%). On the hollow site, which was tried afterwards, its +1/0 level was 0.43 eV too low (13%), and its 0/−1 level 0.92 eV too high (28%). Against 46 measured levels of main-group defects in bulk crystals, placed in the middle of such stacks' channels, HSE06 gave a value for 43, and was 0.13 eV off on average (7% of the gap). That missed our marks, but beat predicting no change between like cases. Against 24 measured levels of transition metals placed likewise, HSE06 was 0.18 eV off on average (13% of the gap). That passed our check. Against 9 measured levels in insulators, which are less surely assigned, HSE06 gave a value for 7, and was 0.54 eV off on average (8% of the insulator's calculated gap), mostly too low. That missed our marks, but beat predicting no change between like cases. Against 36 measured valence offsets at insulators, HSE06 was 0.73 eV off on average (36% of their size), mostly too low. That missed our marks, but beat predicting no change between like cases. HSE06's isotropic hyperfine couplings were a median of 22% from 9 measured ones. That missed our marks, but beat predicting no change between like cases."], "members": [{"member": "1.6 Å into the amorphous Al₂SiO₅ from interface 1, the Ga face, (0001), of GaN under Al₂SiO₅ (at Al192, which was bonded to four O)", "HSE06": 3.42, "HISS": 3.26, "r²SCAN": 4.0}, {"member": "2.4 Å into the amorphous Al₂SiO₅ from interface 1, the Ga face, (0001), of GaN under Al₂SiO₅ (at Al265, which was bonded to four O)", "HSE06": 2.71, "HISS": 2.52, "r²SCAN": 3.25}], "agreement": {"margin": 0.05, "all methods": {"on_each_member's_sign": {"agree": 2, "disagree": 0}, "on_each_pair's_order": {"agree": 1, "disagree": 0}}, "HISS against HSE06": {"on_each_member's_sign": {"agree": 2, "disagree": 0}, "on_each_pair's_order": {"agree": 1, "disagree": 0}, "mean_difference": -0.175, "mean_absolute_difference_as_percent_of_the_mean_size": 5.7, "mean_absolute_difference_in_changes_between_members_as_percent_of_their_mean_size": 4.2}, "r²SCAN against HSE06": {"on_each_member's_sign": {"agree": 2, "disagree": 0}, "on_each_pair's_order": {"agree": 1, "disagree": 0}, "mean_difference": 0.56, "mean_absolute_difference_as_percent_of_the_mean_size": 18.3, "mean_absolute_difference_in_changes_between_members_as_percent_of_their_mean_size": 5.6}}}, {"quantity": "the formation energy of charge 0, in eV, with atoms exchanged with their elements", "methods_and_checks": ["Plane-wave PAW DFT, with waves that fade out about a cutoff of 510 eV and end at 561, the one k-point (¼, ¼, ¼) and 0.01 eV of Gaussian smearing. The meta-GGA r²SCAN and the screened hybrid HSE06 each relaxed all the atoms, at a fixed lattice. Each cell is a periodic stack of 200 to 350 atoms or so, and a charge's images are corrected for in a model of layered dielectrics. Each charge has the lowest form that a search found near that site with the charge kept at the defect. Where a level lies outside the stack's gap, one of its charges is only metastable, and may lie several eV over a form that gives its carrier to the bands. A layer's band edges are calculated apart, in the same functional on a k-mesh, and lined up by the potential at its inner atoms. They are the bulk material's, and lack a thin layer's confinement, though a monolayer's are those of the lone sheet. A crystal's have r²SCAN's shift from spin–orbit coupling, which nothing else has, and a glass's lie in the tails of its bands. Against 10 measured levels of dangling bonds at Si and SiC under SiO₂, HSE06 was 0.58 eV off on average (28% of the gap). That failed our check, as it did no better between like cases than predicting no change. On Si its +1/0 levels were on average 0.31 eV too low (28%), and its 0/−1 levels 0.13 eV too high (12%). On SiC those of a C adatom over a second-layer C, which may not be the measured centre, were 2.01 eV too high (62%). On the hollow site, which was tried afterwards, its +1/0 level was 0.43 eV too low (13%), and its 0/−1 level 0.92 eV too high (28%). Against 46 measured levels of main-group defects in bulk crystals, placed in the middle of such stacks' channels, HSE06 gave a value for 43, and was 0.13 eV off on average (7% of the gap). That missed our marks, but beat predicting no change between like cases. Against 24 measured levels of transition metals placed likewise, HSE06 was 0.18 eV off on average (13% of the gap). That passed our check. Against 9 measured levels in insulators, which are less surely assigned, HSE06 gave a value for 7, and was 0.54 eV off on average (8% of the insulator's calculated gap), mostly too low. That missed our marks, but beat predicting no change between like cases. Against 36 measured valence offsets at insulators, HSE06 was 0.73 eV off on average (36% of their size), mostly too low. That missed our marks, but beat predicting no change between like cases. HSE06's isotropic hyperfine couplings were a median of 22% from 9 measured ones. That missed our marks, but beat predicting no change between like cases."], "members": [{"member": "1.6 Å into the amorphous Al₂SiO₅ from interface 1, the Ga face, (0001), of GaN under Al₂SiO₅ (at Al192, which was bonded to four O)", "HSE06": 2.92, "HISS": 3.07, "r²SCAN": 3.05}, {"member": "1.9 Å into the amorphous Al₂SiO₅ from interface 1, the Ga face, (0001), of GaN under Al₂SiO₅ (at Al235, which was bonded to five O)", "HSE06": 2.81, "HISS": 2.97, "r²SCAN": 2.88}, {"member": "2.4 Å into the amorphous Al₂SiO₅ from interface 1, the Ga face, (0001), of GaN under Al₂SiO₅ (at Al265, which was bonded to four O)", "HSE06": 3.01, "HISS": 3.19, "r²SCAN": 3.09}, {"member": "4.7 Å into the amorphous Al₂SiO₅ from interface 1, the Ga face, (0001), of GaN under Al₂SiO₅ (at Al271, which was bonded to five O)", "HSE06": 2.77, "HISS": 2.96, "r²SCAN": 2.84}], "agreement": {"margin": 0.05, "all methods": {"on_each_member's_sign": {"agree": 4, "disagree": 0}, "on_each_pair's_order": {"agree": 4, "disagree": 0, "too_close_to_tell": 2}}, "HISS against HSE06": {"on_each_member's_sign": {"agree": 4, "disagree": 0}, "on_each_pair's_order": {"agree": 5, "disagree": 0, "too_close_to_tell": 1}, "mean_difference": 0.17, "mean_absolute_difference_as_percent_of_the_mean_size": 5.9, "mean_absolute_difference_in_changes_between_members_as_percent_of_their_mean_size": 16.9}, "r²SCAN against HSE06": {"on_each_member's_sign": {"agree": 4, "disagree": 0}, "on_each_pair's_order": {"agree": 4, "disagree": 0, "too_close_to_tell": 2}, "mean_difference": 0.0875, "mean_absolute_difference_as_percent_of_the_mean_size": 3.0, "mean_absolute_difference_in_changes_between_members_as_percent_of_their_mean_size": 22.9}}}]}